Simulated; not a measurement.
{"film": "amorphous In–Ga–Zn oxide (In:Ga:Zn = 1:1:4)", "defect": "an oxygen vacancy", "method": "Plane-wave PAW DFT in VASP 6.6.1, with the potentials In_d, Ga_d_GW, Zn, O and H, at 450 eV, in a periodic amorphous cell of about 72 metal atoms, made self-consistent at the one k-point (¼, ¼, ¼). Each run begins with a rough one in PBEsol, which in a charged cell gives a BRMIX warning, as it starts from neutral atoms. Every run is a single point at a structure that r²SCAN relaxed in our DFT code, in a cell that a learned potential had quenched. A defect's structure is a minimum from a search about one site. It needn't be the lowest there, nor its charge the stable one. The cell has one defect for about 100 O, and a uniform background cancels any charge. Its O are matched to the perfect film's by the least movement, which also names any vacant site, and a distance from the defect is from the nearest of that site and its H. The O K edge is the absorption of X-rays by one O's 1s electron, in the dipole approximation, as the mean of three polarisations. The cell is made self-consistent, without spin, with a whole 1s electron or half of one taken from that O and from the cell, in the meta-GGA r²SCAN or LAK. With that density held, the empty levels are found at four special k-points. A line's energy is its level, plus the cost in total energy of the whole hole in the same functional, plus one constant for each method, which puts crystalline ZnO's highest peak at 537.6 eV, the median of seven published spectra, which span 1.1 eV. Lines are Gaussians, 1 eV wide at half height, and there are no vibrations or excitations of a second electron. Everything is for 528 to 548 eV. The edge is where the cross-section first reaches 0.25 Mb, the mean energy is weighted by it, and a peak is a maximum that stands out by 3% of the highest. An initial-state shift is the depth of r²SCAN's 1s level with no hole, less the mean in the perfect cell. For that, the levels of the half of the atoms that lie furthest from the defect are aligned with the perfect cell's. The O is the hydroxyl's, or at a vacancy the one within 4 Å whose level the vacancy changes most, up or down. It's compared with the O at the same site of the perfect film. A film's spectrum would be the mean over all its O. In, Ga and Zn count as bonded to O within 2.65, 2.35 and 2.5 Å, and to H within 2.45, 2.2 and 2.25, and H to O within 1.3.", "film's_making": "The film is modelled by 6 cubic, periodic and stoichiometric cells of 156 atoms, with no surface and no hydrogen of their own. A learned potential cooled each from a melt, at 10 K/ps from 1,900 to 700 K, at no pressure. 2 more of this film's cells were dropped for beginning to crystallise. r²SCAN relaxed the cells to zero pressure, though a cube keeps a shear stress of about 1 GPa, and aged them: it put a vacancy (neutral, and +2) or a proton at each O, or a hydride beside each metal atom, relaxed, undid that and relaxed again, and kept any form that was over 0.04 eV lower with no O–O or metal–metal bond. A wider search can still find lower ones. A sputtered or ALD film isn't made so, and its structure may differ.", "known_errors": "At three sites in r²SCAN with a whole hole, a 3×3×3 mesh in place of the four k-points changed the cross-section by 1% on average, and moved the edge and peaks by at most 0.1 eV, though a faint peak can come or go. No larger cell was tried, and no second code has repeated a spectrum.", "lab_check": "Six measured peaks of crystalline β-Ga₂O₃, In₂O₃ and Mg(OH)₂ were compared with our nearest ones. On the scale that we had fixed beforehand, from the highest peaks of ZnO and MgO, r²SCAN's with a whole hole were 1.0 eV off on average, or 30% of the peaks' spacing, which misses our bar of 15%. That matched different peaks of MgO, so after seeing the spectra we set the scale here on ZnO alone. On it the miss is 0.5 eV (15%) with a whole hole in either functional, which is no fresh test. Half a hole does as well on the oxides, but gives no separate first peak in the hydroxide. The heights weren't checked, and we found no measured spectrum of a film like these or of a defect.", "series": "O K edges: oxygen vacancies in amorphous In–Ga–Zn oxide (In:Ga:Zn = 1:1:4)", "cell": {"name": "cell 5, site 98", "atoms_with_no_defect": "In12 Ga12 Zn48 O84", "side_Å": 12.55, "film's_density_g/cm³": 5.7}, "charge": "0", "metals_about_the_vacant_site_in_the_perfect_film": "InZn3", "atoms_within_4_Å_of_the_defect_or_described_below,_by_their_numbers_in_this_cell,_xyz_in_Å": "the vacant site: 0.00 0.00 0.00; Zn 30: -0.92 -0.78 -0.90; Zn 51: -0.67 0.63 1.28; Zn 46: 0.61 1.21 -0.94; In 7: 1.03 -2.03 0.79; O 105: -0.27 -1.19 2.29; O 75: -0.49 -2.67 -0.49; O 131: 2.11 1.97 -0.04; O 89: -2.52 0.16 -1.58; O 94: -0.66 2.08 -2.19; O 149: 0.57 1.73 2.54; O 82: 1.99 0.65 -2.34; O 150: -0.28 -1.20 -2.92; O 125: 2.32 -1.99 -1.01; O 141: 2.66 -0.98 1.54; O 116: -2.21 1.42 2.37; Zn 57: -1.27 0.58 -3.29; Ga 21: 2.23 2.23 1.78; Zn 29: 0.66 0.01 3.61; In 0: 1.84 -1.37 -2.95", "O": "atom 105", "is": "the most changed O within 4 Å", "neighbours_(and_how_many_O_each_metal_has)": "Zn at 1.94 Å (4 O), Zn at 2.02 Å (4 O), Zn at 2.13 Å (3 O), In at 2.15 Å (5 O)", "from_the_defect_Å": 2.59, "in_the_perfect_film": "Zn at 1.91 Å (4 O), Zn at 2.00 Å (4 O), Zn at 2.11 Å (4 O), In at 2.16 Å (6 O)", "moved_from_there_Å": 0.14, "initial-state_shift_in_r²SCAN_eV": 0.33, "of_which_the_change_from_the_perfect_film_eV": 0.27, "absorption_in_the_perfect_film": {"cross-section_in_Mb_at_every_0.5_eV_from_528_eV": {"r²SCAN, whole hole": "0.00 0.00 0.00 0.00 0.00 0.01 0.03 0.09 0.20 0.34 0.55 0.90 1.21 1.29 1.15 1.08 1.01 0.88 0.71 0.57 0.53 0.50 0.47 0.44 0.42 0.41 0.43 0.43 0.43 0.42 0.41 0.40 0.37 0.34 0.35 0.37 0.39 0.39 0.39 0.42 0.47", "r²SCAN, half a hole": "0.00 0.00 0.00 0.00 0.01 0.03 0.07 0.14 0.21 0.31 0.50 0.76 1.04 1.20 1.23 1.23 1.24 1.23 1.01 0.83 0.76 0.68 0.60 0.53 0.51 0.52 0.54 0.55 0.54 0.52 0.49 0.45 0.40 0.40 0.42 0.44 0.43 0.42 0.46 0.50 0.50", "LAK, whole hole": "0.00 0.00 0.00 0.00 0.00 0.01 0.04 0.11 0.23 0.37 0.60 0.94 1.19 1.22 1.12 1.07 0.97 0.83 0.65 0.51 0.49 0.47 0.44 0.42 0.40 0.40 0.42 0.42 0.41 0.42 0.40 0.39 0.36 0.32 0.33 0.36 0.38 0.38 0.38 0.42 0.47"}, "peaks_in_eV_(and_Mb)": {"r²SCAN, whole hole": "534.4 (1.29)", "r²SCAN, half a hole": "536.2 (1.26), 541.5 (0.55)", "LAK, whole hole": "534.3 (1.24)"}, "edge_eV": {"r²SCAN, whole hole": 532.19, "r²SCAN, half a hole": 532.26, "LAK, whole hole": 532.07}, "mean_energy_eV": {"r²SCAN, whole hole": 538.5, "r²SCAN, half a hole": 538.72, "LAK, whole hole": 538.45}}, "absorption_with_the_defect": {"cross-section_in_Mb_at_every_0.5_eV_from_528_eV": {"r²SCAN, whole hole": "0.00 0.00 0.00 0.00 0.00 0.01 0.06 0.16 0.29 0.45 0.69 0.97 1.17 1.24 1.12 0.96 0.81 0.72 0.70 0.63 0.53 0.47 0.43 0.41 0.40 0.39 0.41 0.44 0.47 0.48 0.46 0.43 0.38 0.34 0.36 0.39 0.39 0.38 0.40 0.42 0.43", "r²SCAN, half a hole": "0.00 0.00 0.00 0.00 0.02 0.06 0.12 0.21 0.33 0.49 0.69 0.86 1.06 1.25 1.30 1.17 0.99 0.97 0.95 0.83 0.74 0.64 0.57 0.51 0.47 0.48 0.52 0.56 0.58 0.57 0.54 0.47 0.41 0.42 0.45 0.45 0.42 0.44 0.47 0.49 0.46", "LAK, whole hole": "0.00 0.00 0.00 0.00 0.00 0.02 0.08 0.19 0.31 0.48 0.74 1.00 1.16 1.20 1.06 0.90 0.76 0.68 0.66 0.58 0.49 0.44 0.40 0.40 0.39 0.38 0.40 0.43 0.46 0.47 0.44 0.43 0.38 0.34 0.35 0.38 0.38 0.37 0.39 0.42 0.42"}, "peaks_in_eV_(and_Mb)": {"r²SCAN, whole hole": "534.4 (1.24), 542.3 (0.48)", "r²SCAN, half a hole": "534.9 (1.30), 541.9 (0.58)", "LAK, whole hole": "534.3 (1.21), 542.3 (0.47)"}, "edge_eV": {"r²SCAN, whole hole": 531.84, "r²SCAN, half a hole": 531.67, "LAK, whole hole": 531.75}, "mean_energy_eV": {"r²SCAN, whole hole": 538.47, "r²SCAN, half a hole": 538.58, "LAK, whole hole": 538.4}}, "change_from_the_perfect_film_eV": {"edge": {"r²SCAN, whole hole": -0.35, "r²SCAN, half a hole": -0.6, "LAK, whole hole": -0.32}, "mean energy": {"r²SCAN, whole hole": -0.04, "r²SCAN, half a hole": -0.14, "LAK, whole hole": -0.05}}, "run_times": ["r²SCAN ground state, with core levels and field gradients, in VASP, 2 runs (155 to 156 atoms): 570 to 602 s each on 16 vCPUs (AMD EPYC).", "r²SCAN single point with a core hole, and its absorption at that density, in VASP, 2 runs (155 to 156 atoms): 2,436 to 3,613 s each on 16 vCPUs (AMD EPYC).", "r²SCAN single point with half a core hole, and its absorption at that density, in VASP, 2 runs (155 to 156 atoms): 1,742 to 2,051 s each on 16 vCPUs (AMD EPYC, Intel Xeon).", "LAK single point with a core hole, and its absorption at that density, in VASP, 2 runs (155 to 156 atoms): 1,592 to 1,992 s each on 16 vCPUs (Intel Xeon).", "LAK ground state, with core levels and field gradients, in VASP, 2 runs (155 to 156 atoms): 613 to 857 s each on 16 vCPUs (AMD EPYC, Intel Xeon)."]}